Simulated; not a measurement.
{"formula": "La2IrSi", "space_group": "Amm2", "property": "orbital make-up of the electronic states", "method": {"name": "r²SCAN, with Löwdin's projections of the states", "program": "our DFT code", "known_error": "In our tests on 61 crystals, our DFT code and VASP agreed within 0.05 eV on a centre and 1 point on a share nine times in ten, but another choice of orbitals often changes a share by 10 to 60% of itself, and typically moves a centre by 0.1 eV, or by 0.3 for an early metal's d and 0.7 for a metal's p."}, "notes": ["Our DFT code projects the states on free atoms' orbitals, made orthogonal by Löwdin's method, and our own script averages over energy, so counts and shares are approximate.", "A shell's centre is the mean energy of the middle 80% of its filled states, over all its element's atoms, and its marks are the means around their 10% and 90% points. Its count includes its share of the bonds, so a formally empty shell has one too.", "Energies are from the Fermi level, and states are counted down to −12 eV, or −17 for La 5d and Si 3p. A shell may have gaps between its marks, so its centre is a mean and needn't be a level. Weight in a distant band can pull a mark far out, and the centre too.", "Densities of states are of both spins, and are converged to about 5%, except beside narrow peaks and in dips. Those at the Fermi level are averaged over about 0.1 eV, so beside a steep edge they take in its tail.", "The rest of the states lies in shells that aren't named, such as most elements' outer s, or in no orbital, as between the atoms. Most metals' empty p shells aren't projected on, so their neighbours' counts and shares take in part of that weight.", "The d shell of La is wide enough to take in part of the neighbours' states, so its weight in the filled states and at the Fermi level can be too high.", "The f shell of La is empty in the free atom, so its count is mixed in from other states, and its weight in the filled states and at the Fermi level depends much on the projection.", "These states are calculated without spin–orbit coupling, which would split Ir 5d."], "values": {"filled_shells": {"La 5d": {"electrons_per_atom": 2.1, "centre_eV": -2.11, "lower_mark_eV": -5.7, "upper_mark_eV": -0.3}, "La 4f": {"electrons_per_atom": 0.2, "centre_eV": -1.58, "lower_mark_eV": -3.8, "upper_mark_eV": -0.2}, "Ir 5d": {"electrons_per_atom": 8.0, "centre_eV": -2.6, "lower_mark_eV": -3.8, "upper_mark_eV": -1.2}, "Si 3p": {"electrons_per_atom": 2.9, "centre_eV": -2.48, "lower_mark_eV": -4.4, "upper_mark_eV": -0.4}}, "states_at_the_fermi_level_per_eV_per_atom": 0.85, "mean_states_per_eV_per_atom_in_ranges_from_the_fermi_level": {"−1.5 to 0 eV": 0.74, "−0.3 to 0 eV": 0.95, "0 to 0.3 eV": 0.76, "0 to 1.5 eV": 0.95}, "shares_at_the_fermi_level_percent": {"La 5d": 53, "Ir 5d": 15, "Si 3p": 14, "La 4f": 6, "the rest": 12}, "states_at_the_fermi_level_per_eV_per_atom_of_its_element": {"La 5d": 0.91, "La 4f": 0.11, "Ir 5d": 0.49, "Si 3p": 0.49}}, "structure": {"cell": {"a": 4.295, "b": 4.477, "c": 10.521}, "sites": [["La", "2a", 0, 0, 0], ["La", "2b", 0.5, 0, 0.2864], ["Ir", "2a", 0, 0, 0.7077], ["Si", "2b", 0.5, 0, 0.5885]], "relaxed_in": "r²SCAN", "starting_structure": "a calculated one from the Alexandria database"}, "ground_state": {"method": "r²SCAN", "program": "our DFT code", "energy_above_hull_meV_per_atom": 66, "magnetic_order": "none"}, "notes_on_the_results": {"notes": ["Within 1.5 eV of the Fermi level the density of states, per eV and atom and averaged over about 0.1 eV, is highest (1.40) at +1.30 eV. Within 1.5 eV of the Fermi level it is lowest (0.48) at −0.90 eV."]}, "run_times": {"this_property": ["Our DFT code, r²SCAN single point with density of states (4 atoms, 648 k-points, 3,840-point k-mesh for the density of states): 26 s on 16 vCPUs (Intel Xeon)."]}}